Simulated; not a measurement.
{"formula": "Bi3ScO6", "space_group": "R-3", "property": "electric field gradients and quadrupole couplings", "method": {"name": "r²SCAN", "program": "dft", "known_error": "In our tests on 74 crystals, 83 quadrupole couplings of various elements lay typically 10% from the measured ones, and within 25% four times in five, though small ones can be far off."}, "notes": ["The gradients are for atoms at rest. Vzz is the tensor's principal value of largest size. A coupling is the size of eQVzz/h, for the isotope's tabulated quadrupole moment Q (Stone, IAEA, INDC(NDS)-0833, 2021, and for Bi arXiv:2503.19488). A site's number counts its element's sites in the structure's order. The gradients are calculated with harder PAW data than usual, which can change the gradients at elements other than Bi by about a tenth.", "Spin–orbit coupling is left out, which can move the gradients at and beside Bi. In our tests it moved some heavy elements' by next to nothing, and Bi's in Bi₂Se₃ by over half.", "The remaining notes are on the crystal's structure and ground state.", "With spin–orbit coupling a gap in r²SCAN is usually too narrow, so it needn't be nearer the real one than the gap without."], "caution": "Some of these results are doubtful; see the notes after them.", "structure": {"cell": {"a": 10.219, "c": 10.647}, "sites": [["Bi", "18f", 0.0488, 0.2577, 0.2023], ["Sc", "3a", 0, 0, 0], ["Sc", "3b", 0, 0, 0.5], ["O", "18f", 0.0213, 0.1723, 0.8767], ["O", "18f", 0.0533, 0.1965, 0.3928]], "relaxed_in": "r²SCAN", "starting_structure": "a calculated one from the Alexandria database"}, "values": {"sites": {"Bi": {"Vzz_1e21_V_per_m2": -34.2, "asymmetry": 0.96, "Vzz_axis": "at 25° to its shortest bond (to O)", "isotope": "209Bi", "quadrupole_coupling_size_MHz": 349, "highest_NQR_line_MHz": 53.5}, "Sc1": {"Vzz_1e21_V_per_m2": -2.63, "asymmetry": 0.0, "isotope": "45Sc", "quadrupole_coupling_size_MHz": 14.0, "highest_NQR_line_MHz": 3.0}, "Sc2": {"Vzz_1e21_V_per_m2": 1.55, "asymmetry": 0.0, "isotope": "45Sc", "quadrupole_coupling_size_MHz": 8.24, "highest_NQR_line_MHz": 1.77}, "O1": {"Vzz_1e21_V_per_m2": 5.25, "asymmetry": 0.56, "isotope": "17O", "quadrupole_coupling_size_MHz": 3.25, "highest_NQR_line_MHz": 0.925}, "O2": {"Vzz_1e21_V_per_m2": 4.93, "asymmetry": 0.45, "isotope": "17O", "quadrupole_coupling_size_MHz": 3.05, "highest_NQR_line_MHz": 0.883}}}, "ground_state": {"method": "r²SCAN", "program": "dft", "energy_above_hull_meV_per_atom": 59, "magnetic_order": "none"}, "notes_on_the_results": {"notes": ["By Löwdin's projections, Bi's p orbital along the axis of Vzz holds 0.61 electrons, and the two across it 0.53 each on average. These counts move charge from anions to cations, so they compare only between sites with like neighbours, and to about 0.03 electron. In our tests an imbalance of under 0.2 electron followed the gradient poorly.", "Where the asymmetry is near 1, Vzz's sign and axis say little.", "The remaining notes are on the crystal's structure and ground state.", "Without spin–orbit coupling, a wide gap in r²SCAN of an oxide of Bi is typically within about 10% of the measured edge of absorption."]}, "run_times": {"this_property": ["r²SCAN single point with electric field gradients (20 atoms, 128 k-points, 800 eV cutoff): 13 s on 16 vCPUs (AMD EPYC).", "r²SCAN single point (20 atoms, 128 k-points): 7 s on 16 vCPUs (AMD EPYC).", "Together these used 5.3 vCPU-minutes."]}}